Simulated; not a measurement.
{"material": "amorphous Ta₈₈Zr₁₂ oxide", "family": "optical oxide films and glasses", "design": {"base": "Ta", "second": "Zr", "second_percent": 12, "third": null, "third_percent": 0, "fourth": null, "fourth_percent": 0}, "nominal_atomic_percent": {"O": 70.93, "Ta": 25.58, "Zr": 3.49}, "method": "One cell of this glass, which learned potentials quenched from the melt and DFT then relaxed. One cell's values scatter about the glass's. Springs kept the hot anions from pairing. So fast a quench leaves more disorder than a real glass has, and the composition may really crystallise or unmix. VASP then calculated the cells in r²SCAN+rVV10 at one k-point, without spin. A cell counts as relaxed if no force is over 0.15 eV/Å. A learned potential proposes how the ions follow a strain or a field, and directions in which it slides are pinned. That can leave one cell's modulus a fifth too high. The moduli are Voigt's averages, an upper bound. Neighbours are counted within 1.32 times the cation's usual distance to its three nearest anions, and their means are over the cations. The mean bond length averages each kind of bond's median. The formation energy is from the elements' crystals and molecules, whose runs had their own cutoff and k-meshes, with no correction. The electrons' responses are plain r²SCAN's. The spectrum is of independent electrons on a finer mesh, with the empty bands raised by HSE06's shift. Tauc's line is fitted where α is 30,000 to 200,000 per cm, and no gap is given where it ends well below the cells' lowest transitions. The index is at 633 nm, from ε∞ in a finite field, with that spectrum's dispersion.", "check_against_measurements": {"summary": "Against measurements on dense films and bulk glasses of oxides and oxynitrides, this method's mean error, and its root-mean-square error in a change, were: density 1% low and 5% (45 cases); Young's modulus 18% low and 21% (29 cases); index 1% high and 3% (34 cases); dielectric constant κ 3% low and 37% (76 cases); Tauc gap 13% low and 23% (31 cases, and 1 with no value). Over amorphous materials of all sorts, they were 1% high and 2% for 50 bond lengths, and 1% high and 13% for 53 coordination numbers. No formation energy or thermal conductivity was compared.", "properties": {"density": {"bar": "met", "least_change_taken_as_resolved": "12%"}, "Young's modulus": {"bar": "missed, with an error in a change of 21% (23% among films), against a bar of 11% and 64% for predicting no change", "least_change_taken_as_resolved": "26%"}, "refractive index": {"bar": "missed, with an error in a change of 4.1% among films, against a bar of 3.5% and 19% for predicting no change", "least_change_taken_as_resolved": "7%"}, "dielectric constant κ": {"bar": "missed, with an error in a change of 37% (45% among films), against a bar of 15% and 90% for predicting no change", "least_change_taken_as_resolved": "57%"}, "Tauc gap": {"bar": "missed, with an error in a change of 23%, against a bar of 9% and 39% for predicting no change", "least_change_taken_as_resolved": "26%"}, "mean bond length": {"bar": "missed, with an error in a change of 2.7% among films, against a bar of 2% and 22% for predicting no change", "least_change_taken_as_resolved": "4%"}, "mean coordination number": {"bar": "missed, with an error in a change of 13% (15% among films), against a bar of 10% and 69% for predicting no change", "least_change_taken_as_resolved": "17%"}}}, "atoms_in_the_cell": {"O": 73, "Ta": 26, "Zr": 4}, "density_g_per_cm3": 7.27, "youngs_modulus_gpa": 80.36, "mean_coordination": 5.5, "mean_bond_length_angstrom": 1.967, "formation_energy_ev_per_atom": -3.097, "static_dielectric_constant": 19.466, "refractive_index": 2.113, "tauc_gap_ev": 4.736, "bulk_modulus_gpa": 54.41, "shear_modulus_gpa": 32.045, "electronic_dielectric_constant": 4.283, "hse06_gap_between_levels_at_gamma_ev": 4.497, "failures": [], "structure_from_the_learned_potential": {"cubic_cell_side_angstrom": 11.351, "positions_angstrom": {"O": [[5.701, 1.263, 10.699], [11.297, 8.734, 7.571], [7.225, 5.309, 6.052], [5.685, 3.102, 3.007], [4.158, 2.297, 0.988], [9.544, 7.23, 1.314], [2.841, 3.269, 7.546], [0.552, 2.353, 1.677], [8.322, 9.352, 0.542], [5.913, 7.91, 10.967], [4.257, 1.656, 5.694], [3.005, 3.326, 3.667], [5.066, 0.286, 8.326], [11.006, 0.15, 6.63], [3.593, 7.139, 0.342], [3.715, 3.902, 9.965], [7.984, 7.617, 9.728], [10.843, 0.101, 0.465], [6.784, 0.746, 5.13], [2.476, 4.483, 1.208], [4.136, 10.522, 10.784], [1.288, 4.192, 5.552], [7.986, 4.733, 2.625], [2.768, 1.131, 9.635], [8.624, 4.878, 8.821], [0.224, 5.233, 2.713], [2.073, 6.666, 4.549], [4.38, 5.77, 2.854], [10.122, 4.095, 0.285], [7.772, 3.199, 4.604], [7.892, 5.509, 11.287], [0.715, 0.024, 3.449], [1.188, 3.89, 10.477], [5.707, 9.76, 1.421], [5.625, 9.851, 5.739], [6.626, 3.538, 9.541], [1.652, 1.652, 5.464], [9.442, 2.386, 9.517], [6.898, 9.911, 9.217], [10.828, 7.36, 3.934], [2.804, 10.918, 1.7], [0.779, 6.256, 0.519], [6.588, 7.219, 1.861], [0.871, 8.742, 2.095], [6.378, 3.058, 7.075], [5.189, 4.637, 0.686], [5.306, 7.424, 5.064], [7.19, 9.591, 3.735], [7.411, 3.002, 0.436], [10.632, 8.746, 10.496], [11.196, 6.577, 6.3], [9.447, 2.378, 6.58], [3.646, 8.529, 2.8], [7.857, 7.069, 4.315], [7.001, 8.011, 7.198], [9.427, 10.74, 2.549], [4.481, 8.946, 8.615], [8.166, 0.288, 10.666], [2.43, 10.911, 7.318], [7.942, 0.871, 7.847], [9.517, 1.987, 2.816], [10.152, 11.014, 9.048], [9.958, 4.825, 4.803], [4.867, 0.247, 3.14], [5.589, 6.242, 8.711], [9.011, 8.947, 5.699], [1.856, 9.665, 9.576], [4.045, 4.81, 5.607], [1.617, 6.776, 9.398], [0.784, 9.443, 5.03], [0.468, 2.139, 8.372], [3.001, 10.613, 4.665], [6.982, 0.699, 1.867]], "Ta": [[9.651, 10.494, 10.758], [8.192, 5.209, 4.421], [11.23, 7.128, 1.983], [3.922, 6.314, 4.564], [10.745, 8.352, 5.721], [10.805, 0.764, 2.296], [7.63, 10.332, 2.122], [0.517, 4.072, 1.029], [6.992, 8.46, 5.353], [2.225, 9.838, 3.011], [2.949, 3.05, 5.612], [4.943, 0.057, 4.922], [1.336, 11.212, 5.87], [6.185, 8.046, 8.934], [2.092, 2.734, 9.16], [7.81, 7.294, 0.225], [10.134, 1.352, 8.019], [8.597, 3.853, 10.436], [5.304, 3.218, 10.853], [0.641, 8.373, 9.257], [7.581, 2.091, 6.128], [6.76, 0.351, 9.244], [0.373, 5.554, 4.791], [4.165, 3.829, 2.274], [3.578, 10.595, 9.012], [4.971, 7.967, 1.386]], "Zr": [[6.855, 4.911, 7.917], [7.63, 2.755, 2.451], [2.626, 5.693, 10.839], [4.718, 0.263, 1.043]]}}, "structure_relaxed_by_dft": {"cubic_cell_side_angstrom": 11.252, "positions_angstrom": {"O": [[5.72, 1.367, 10.352], [0.086, 8.647, 7.647], [6.659, 5.165, 5.645], [5.711, 3.237, 2.975], [4.331, 2.286, 0.969], [9.553, 7.05, 1.371], [2.701, 3.066, 7.453], [0.591, 2.295, 1.415], [8.415, 9.302, 1.166], [6.015, 7.875, 10.802], [4.208, 1.64, 5.56], [2.972, 3.254, 3.569], [4.928, 0.278, 7.972], [10.84, 0.078, 6.589], [3.606, 7.247, 0.331], [3.704, 3.752, 9.775], [8.509, 8.295, 10.124], [10.412, 11.116, 0.609], [6.756, 0.702, 5.012], [2.454, 4.363, 1.18], [4.7, 10.412, 10.387], [1.192, 4.11, 5.479], [7.934, 4.822, 2.494], [2.799, 1.063, 9.728], [8.504, 4.93, 8.42], [0.174, 5.144, 2.713], [1.976, 6.598, 4.508], [4.34, 5.753, 2.854], [10.018, 4.182, 0.071], [7.831, 3.111, 4.458], [7.855, 5.706, 10.868], [0.892, 0.001, 3.2], [1.217, 3.959, 10.305], [5.768, 9.683, 1.459], [5.646, 9.777, 5.949], [6.53, 3.799, 9.315], [1.55, 1.608, 5.292], [9.174, 2.343, 9.401], [6.7, 9.546, 8.567], [10.706, 7.325, 3.972], [3.024, 10.708, 1.383], [0.898, 6.191, 0.579], [6.556, 7.121, 1.885], [1.05, 8.661, 2.157], [6.432, 3.075, 6.956], [4.9, 4.776, 0.517], [5.164, 7.422, 5.186], [7.009, 9.43, 3.902], [7.275, 3.202, 0.295], [10.936, 8.596, 10.687], [11.09, 6.512, 6.355], [9.418, 2.306, 6.561], [3.742, 8.442, 2.905], [7.807, 7.087, 4.408], [6.798, 7.346, 7.345], [9.302, 10.99, 3.099], [4.079, 8.761, 8.353], [7.788, 11.022, 10.482], [2.331, 10.889, 7.296], [7.838, 0.728, 7.723], [9.52, 2.21, 2.46], [9.998, 10.791, 9.059], [9.718, 4.857, 4.905], [4.83, 0.158, 3.117], [5.162, 6.083, 8.766], [8.827, 8.822, 6.031], [1.984, 9.664, 9.711], [3.868, 4.78, 5.604], [1.871, 6.692, 9.379], [0.653, 9.382, 5.039], [0.407, 1.93, 8.524], [2.981, 10.463, 4.676], [6.918, 0.8, 1.79]], "Ta": [[9.372, 9.956, 10.619], [7.987, 5.208, 4.316], [0.007, 7.071, 2.031], [3.829, 6.31, 4.558], [10.613, 8.283, 5.86], [10.731, 0.799, 2.17], [7.633, 10.397, 2.481], [0.46, 4.092, 0.918], [6.895, 8.343, 5.592], [2.356, 9.882, 2.865], [2.855, 3.017, 5.501], [4.927, 0.015, 4.922], [1.279, 11.09, 5.795], [5.641, 7.93, 8.893], [2.062, 2.655, 9.13], [7.862, 7.325, 0.4], [9.992, 1.193, 8.01], [8.483, 3.967, 10.079], [5.36, 3.245, 10.67], [0.874, 8.266, 9.318], [7.593, 2.061, 6.018], [6.58, 0.087, 8.997], [0.252, 5.506, 4.788], [4.145, 3.837, 2.223], [3.494, 10.62, 8.908], [4.954, 7.95, 1.451]], "Zr": [[6.632, 5.094, 7.638], [7.616, 2.823, 2.302], [2.896, 5.56, 10.787], [4.924, 0.267, 0.906]]}}, "run_times": ["melt and quench on the learned potential PET-MAD-S 1.6 (with VASP's single points, to correct its pressure), 6 runs (100 to 103 atoms): 4,658 to 5,398 s each on 4 vCPUs (AMD EPYC, Intel Xeon).", "r²SCAN+rVV10 relaxation in VASP, 6 runs (100 to 103 atoms): 427 to 4,885 s each on 16 vCPUs (AMD EPYC, Intel Xeon).", "r²SCAN response to a field in VASP, 4 runs (100 to 103 atoms): 1,276 to 4,149 s each on 16 vCPUs (AMD EPYC, Intel Xeon).", "r²SCAN+rVV10 force constants in VASP, 4 runs (100 to 103 atoms): 489 to 752 s each on 16 vCPUs (AMD EPYC).", "r²SCAN+rVV10 elastic constants in VASP, 6 runs (100 to 103 atoms): 877 to 1,631 s each on 16 vCPUs (AMD EPYC, Intel Xeon).", "HSE06 levels in VASP, 4 runs (100 to 103 atoms): 223 to 385 s each on 16 vCPUs (AMD EPYC, Intel Xeon).", "r²SCAN optical spectrum in VASP, 4 runs (100 to 103 atoms): 526 to 1,095 s each on 16 vCPUs (AMD EPYC, Intel Xeon).", "r²SCAN response to a field in VASP (again, by damped steps, as the Born charges had missed their sum rule) (103 atoms): 3,042 s on 16 vCPUs (AMD EPYC)."]}